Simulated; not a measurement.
{"film": "amorphous Ga–Zn oxide (Ga:Zn = 2:1)", "defect": "one or two trapped holes", "series": "Trapped holes in amorphous Ga–Zn oxide (Ga:Zn = 2:1), from site to site", "method": "Plane-wave PAW DFT in our DFT code, at the one k-point (¼, ¼, ¼) and at the film's own fixed lattice. r²SCAN found the structures, with the middle of a smooth cutoff at 330 eV in the searches and then at 540 eV. HSE06, DD-PBE0 and HISS are single points at those structures, at 510 eV. DD-PBE0 has 1/ε∞ = 0.313 of exact exchange, by the film's calculated ε∞, and HISS is a double range-separated hybrid. An even number of electrons was relaxed without spin, and then tested for a lower magnetic state in r²SCAN, but not in the hybrids. \"HSE06, relaxed\" is no single point, but has each structure converged again in HSE06. At each charge DFT relaxed starting structures about the site. Where a first round of those gave a form of the wanted sort, with an even number of electrons, a learned potential proposed more. The lowest form of that sort was taken, which needn't be the lowest in the cell. Where hops were searched, it then settled, step by step, into any lower minimum that it reaches with its charge kept, either over less than 0.2 eV or, if that minimum is no hop away, by a way no higher than its lowest hop. The film wasn't annealed about it. No atom comes or goes, and charge 0 is the perfect film. At +2 two O are bonded, as a peroxide. The first starts lay within about 3.5 Å of the chosen O, and were followed wherever they relaxed to. At +1 one hole is trapped, within 4.2 Å of the chosen O, and may lie on other atoms. A single hole counts as trapped if two atoms have at least 0.45 of its spin in r²SCAN, by Hirshfeld's moments. r²SCAN tends to spread a hole, and to distort the film too little about it. It may find none where a hybrid would, and the hybrids' single points may bind one too weakly. That, or a missed form, would make the correlation energy U too low. So a hole was also relaxed in HSE06 directly, with the metals pushed back from one O near the defect, and the spin set there. It began from r²SCAN's lowest minimum, or from the form with no hole, and r²SCAN's starts may include its result. In \"HSE06, relaxed\", levels and comparisons between sites take the lower of the two forms, unless that hole went over 4.2 Å away. Where it's over 0.1 eV the lower, those comparisons leave out the other methods' values that involve this charge, as a film's means always do. They leave out those values in every method where HSE06's hole didn't stay at the defect, and r²SCAN's lies over 0.2 eV above one that spread or went elsewhere. A formation energy has the Fermi level at the same method's conduction edge and has Kumagai and Oba's correction for a charge's images. A level (q/q′) is the Fermi level at which those charges' lowest forms tie. Unless they say otherwise, levels are counted from the same method's conduction edge in the perfect cell, with its atoms at rest, so a positive one is in the band. The valence edge is that cell's highest filled level, and a level under it means that the holes would rather be in the band. Two charges' forms may lie at different places, and what is calculated from both then includes the energy of that move. The edges are from a 2×2×2 mesh through Γ. Electrons that spread over more than a quarter of the atoms are the band's, and give no value. Atoms' charges and spins, lengths and harmonic wavenumbers are r²SCAN's, the last with all but the defect's own atoms held. A free energy adds the ideal gases, those atoms' modes and an O₂'s spin states, less the chosen O's three modes for each O of the film that those atoms include or replace, and no other change in the film's vibrations or edges. To see whether the glass itself had relaxed, each of r²SCAN's forms was undone and relaxed, which can miss a gain. A form one hop away wasn't, and may include one. It's the end of a hop that was recorded, and others may end lower. In, Ga and Zn count as bonded to O, F or N within 2.65, 2.35 and 2.5 Å, and to Cl within 0.35 more. Two anions are bonded within 2.1 Å, or 2.3 with Cl. A metal's count of O leaves out an added O₂. Its bond to O is broken or made if it passes that length by 0.15 Å on both sides. Coordinates are in Å from the middle of the defect's anions, or from the O that has most of a lone hole, as are a form's distances to the chosen site and to other forms. The film's change leaves out any atom that is added or taken out, with its bonds.", "film's_making": "The film is modelled by 8 cubic, periodic and stoichiometric cells of 168 atoms, with no surface and no hydrogen of their own. A learned potential cooled each from a melt, at 10 K/ps from 1,900 to 700 K, at no pressure. r²SCAN relaxed the cells to zero pressure, though a cube keeps a shear stress of about 1 GPa, and aged them: it put a vacancy (neutral, and +2) or a proton at each O, or a hydride beside each metal atom, relaxed, undid that and relaxed again, and kept any form that was over 0.04 eV lower with no O–O or metal–metal bond. A wider search can still find lower ones. A sputtered or ALD film isn't made so, and its structure may differ.", "known_errors": "At 30 sites of ten such defects in three compositions, r²SCAN's search was repeated with up to twice the starts and other random shakes. Of their 55 forms, 51 kept their energy within 0.05 eV. The other four differed by 0.3 to 0.5 eV (20 to 35% of r²SCAN's mean gap), two each way, so a search can miss a lower form. In cells four times as large, relaxed again in r²SCAN at the lower cutoff and with no new search, 55 formation energies moved by 0.13 eV, and 39 levels by 0.12 (root mean squares; both about 9% of that gap). Those of charged added O, of two holes and of two trapped electrons moved by up to 0.5. One lone hole spread further there. At the same structures, 16 r²SCAN levels differed in VASP by 0.04 eV, and 47 formation energies by 0.08 (root mean squares; 3 and 6% of that gap). From each method's conduction edge, 27 two-electron levels of added O, and of N, F or Cl in an O's place, lay on average 0.60 eV higher in r²SCAN than in the RPA with G₀W₀'s edge, and 0.42 higher in HSE06 (20 and 14% of G₀W₀'s gap). DD-PBE0's and HISS's differed from the RPA's by 2 and 4% of it (root mean squares).", "lab_check": "No energy or level of this defect in an amorphous film was compared with a measurement, so those and their trends with composition are unchecked. We found no sound measured energy of a peroxide of In, Ga or Zn. In crystals, the enthalpies of making Li₂O₂, SrO₂ and BaO₂ from their metals' oxides and O₂ were compared with measured ones, at 298 K and with r²SCAN's harmonic modes. HSE06's were too high by 0.29 eV for each added O (a root mean square; 49% of their size), which misses our bar of 0.2 eV, DD-PBE0's by 49%, HISS's by 41% and r²SCAN's by 27%. HSE06's changes between metals were off by 17% of the measured changes, within our bar of 50%. In crystalline β-Ga₂O₃ a spin resonance is put down to a hole that traps itself on one O, though that is disputed. r²SCAN's search found none there, which is a miss. HSE06's direct relaxation was added after that, and so doesn't count, but traps one, with its level 0.14 eV (3% of the gap) over the valence edge. HSE06's gap of amorphous InGaZnO₄ is 21% under measured ones, and DD-PBE0's and HISS's are 8 to 9% over.", "cell": {"atoms": "Ga48 Zn24 O96", "side_Å": 12.69, "film's_density_g/cm³": 5.08}, "site": "cell 3, site 84, an O that was chosen for having the largest share of its cell's highest filled level in r²SCAN", "that_O_in_the_perfect_film": {"its_metals_(and_how_many_O_each_has)": "Zn at 1.86 Å (4 O), Zn at 1.87 Å (5 O), Zn at 1.90 Å (4 O)", "Bader_charge_e": -1.26, "electron's_potential_energy_over_the_mean_at_O_eV": 1.18, "atoms_within_3.5_Å_of_it_xyz": "O 0.00 0.00 0.00; Zn 1.66 0.59 -0.60; Zn -1.53 -0.31 -1.03; Zn -0.03 -0.17 1.89; O -1.22 1.28 2.37; O 2.10 -1.68 1.37; O -1.47 -1.62 2.15; O 2.41 -1.11 -1.60; O -0.62 -1.46 -2.69; O -3.17 0.45 0.54; O -1.96 2.49 -0.75; O -2.31 -2.16 -0.78; O 1.92 2.20 -1.59; Ga -2.22 2.21 1.16; Zn 0.91 -2.51 -2.04; Zn -1.13 -3.17 0.47"}, "cell's_gap_eV": {"r²SCAN": 1.63, "HSE06": 2.83, "DD-PBE0": 4.18, "HISS": 3.8, "HSE06, relaxed": 2.89}, "calculated_static_permittivity_in_the_correction": 10.4, "charges": [{"charge": "+2", "starting_structures": "49, of which 3 shared their charge with a band, or had no bond to hold it", "it_is": "a peroxide ion", "bonds": ["O–O at 1.512 Å"], "its_anions": [{"atom": "O", "its_metals_(and_how_many_O_each_has)": "Zn at 1.98 Å (5 O), Zn at 1.99 Å (4 O), Zn at 2.21 Å (5 O)", "Bader_charge_e": -0.71}, {"atom": "O", "its_metals_(and_how_many_O_each_has)": "Ga at 1.96 Å (5 O), Zn at 1.97 Å (5 O)", "Bader_charge_e": -0.69}], "from_the_chosen_site_Å": 1.0, "film's_change": {"furthest_move": "O by 1.36 Å", "move_over_0.5_Å": "1 O and 1 Zn", "bonds_broken": "1 Ga–O and 2 Zn–O", "bonds_made": "2 Zn–O"}, "atoms_within_3.5_Å_xyz": "O 0.17 -0.42 -0.61; O -0.17 0.42 0.61; Zn 0.53 -1.23 1.42; Zn 2.05 -0.06 -1.14; Ga -1.80 1.47 0.37; Zn -1.38 -1.01 -1.69; O -2.79 -0.29 -0.13; O -1.61 1.81 -1.50; O -1.10 -2.28 1.61; O -0.74 3.07 0.44; O 2.30 -2.26 0.81; Ga -2.74 -1.63 1.19; O 2.23 1.54 -2.14", "its_own_atoms'_wavenumbers_cm⁻¹": [836, 538, 477, 282, 226, 212], "formation_energy_eV": {"r²SCAN": 4.26, "HSE06": 4.78, "DD-PBE0": 5.95, "HISS": 5.79, "HSE06, relaxed": 4.81}, "of_which_the_images'_correction_in_r²SCAN_eV": 0.54}, {"charge": "+1", "starting_structures": "11", "atoms_with_at_least_0.1_of_the_hole's_spin": [{"atom": "O", "its_metals_(and_how_many_O_each_has)": "Zn at 1.91 Å (4 O), Zn at 1.92 Å (5 O), Zn at 1.93 Å (5 O)", "Bader_charge_e": -1.04, "spin": 0.39}, {"atom": "O", "its_metals_(and_how_many_O_each_has)": "Ga at 1.86 Å (5 O), Zn at 1.96 Å (4 O), Zn at 1.96 Å (5 O)", "Bader_charge_e": -1.11, "spin": 0.33, "from_the_first_Å": 2.69}], "from_the_chosen_site_Å": 0.15, "film's_change": {"furthest_move": "O by 0.20 Å"}, "atoms_within_3.5_Å_xyz": "O 0.00 0.00 0.00; Zn 1.74 0.48 -0.63; Zn 0.14 -0.43 1.86; Zn -1.55 -0.44 -1.05; O -1.01 1.12 2.22; O 2.05 -1.70 1.37; O -1.38 -1.75 2.13; O 2.40 -1.20 -1.58; O -0.58 -1.55 -2.66; O -1.90 2.35 -0.82; O -3.09 0.30 0.50; Ga -2.14 2.07 1.08; O 1.93 2.10 -1.61; O -2.27 -2.29 -0.79; Zn 0.93 -2.67 -2.06", "formation_energy_eV": {"r²SCAN": 1.89, "HSE06": 2.55, "DD-PBE0": 3.23, "HISS": 3.25, "HSE06, relaxed": 2.51}, "of_which_the_images'_correction_in_r²SCAN_eV": 0.15, "the_hole_as_it_relaxed_in_HSE06_directly,_with_that_method's_lengths_and_spins": {"atoms_with_at_least_0.1_of_the_hole's_spin": [{"atom": "O", "its_metals_(and_how_many_O_each_has)": "Zn at 1.98 Å (4 O), Zn at 1.99 Å (5 O), Zn at 2.02 Å (5 O)", "spin": 0.78}, {"atom": "O", "its_metals_(and_how_many_O_each_has)": "Ga at 1.83 Å (5 O), Zn at 1.93 Å (5 O), Zn at 1.94 Å (4 O)", "spin": 0.12, "from_the_first_Å": 2.7}], "from_the_chosen_site_Å": 0.07, "from_the_other_charges'_forms_Å": {"+2": 1.0}, "film's_change": {"furthest_move": "O by 0.28 Å"}, "formation_energy_eV": {"HSE06, relaxed": 2.51}}}], "between_the_charges'_forms_in_r²SCAN_Å": {"+2 and +1": 0.9}, "levels_from_the_conduction_edge_eV": {"(+2/0)": {"r²SCAN": -2.13, "HSE06": -2.39, "DD-PBE0": -2.97, "HISS": -2.89, "HSE06, relaxed": -2.41}, "(+2/+1)": {"r²SCAN": -2.37, "HSE06": -2.22, "DD-PBE0": -2.72, "HISS": -2.54, "HSE06, relaxed": -2.31}, "(+1/0)": {"r²SCAN": -1.89, "HSE06": -2.55, "DD-PBE0": -3.23, "HISS": -3.25, "HSE06, relaxed": -2.51}}, "those_levels_over_the_valence_edge_eV": {"(+2/0)": {"r²SCAN": -0.5, "HSE06": 0.44, "DD-PBE0": 1.2, "HISS": 0.91, "HSE06, relaxed": 0.49}, "(+2/+1)": {"r²SCAN": -0.74, "HSE06": 0.61, "DD-PBE0": 1.46, "HISS": 1.26, "HSE06, relaxed": 0.59}, "(+1/0)": {"r²SCAN": -0.26, "HSE06": 0.28, "DD-PBE0": 0.95, "HISS": 0.55, "HSE06, relaxed": 0.39}}, "correlation_energy_U,_the_second_electron's_level_less_the_first's_eV": {"r²SCAN": 0.48, "HSE06": -0.33, "DD-PBE0": -0.51, "HISS": -0.71, "HSE06, relaxed": -0.2}, "notes": ["In r²SCAN the level (+2/0) is under the valence edge, so that charge's holes would rather be in the band.", "In r²SCAN the level (+2/+1) is under the valence edge, so that charge's holes would rather be in the band.", "In r²SCAN the level (+1/0) is under the valence edge, so that charge's holes would rather be in the band."], "note_on_the_runs": "A run of rough relaxations has up to four, with the time of all and the steps of the longest.", "run_times": ["rough r²SCAN relaxations of a search, in our DFT code, 27 runs (168 atoms): 66 to 1,436 s each on 4 vCPUs (AMD EPYC, Intel Xeon).", "relaxations with a learned potential, and not DFT (168 atoms): 6 s on one shared H100.", "r²SCAN relaxation and single point, in our DFT code, 3 runs (168 atoms): 407 to 594 s each on 8 vCPUs (AMD EPYC, Intel Xeon).", "single points in HSE06, DD-PBE0, HISS, with the search for lower states, in our DFT code, 3 runs (168 atoms): 39 to 146 s each on one H100.", "HSE06 relaxation and single point, in our DFT code, 4 runs (168 atoms): 20 to 77 s each on one H100.", "r²SCAN force constants by finite differences, in our DFT code, 2 runs (168 atoms): 229 to 523 s each on 8 vCPUs (AMD EPYC, Intel Xeon).", "single points in r²SCAN, HSE06, DD-PBE0, HISS, with the search for lower states, in our DFT code (168 atoms): 125 s on one H100.", "single points in HSE06, with the search for lower states, in our DFT code (168 atoms): 35 s on one H100."]}